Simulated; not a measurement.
{"formula": "HfTiCSb", "space_group": "P6_3mc", "property": "electric field gradients and quadrupole couplings", "method": {"name": "r²SCAN", "program": "dft", "known_error": "In our tests on 74 crystals, 83 quadrupole couplings of various elements lay typically 10% from the measured ones, and within 25% four times in five, though small ones can be far off."}, "notes": ["The gradients are for atoms at rest. Vzz is the tensor's principal value of largest size. A coupling is the size of eQVzz/h, for the isotope's tabulated quadrupole moment Q (Stone, IAEA, INDC(NDS)-0833, 2021).", "Spin–orbit coupling is left out, which can move the gradients at and beside Hf and Sb. In our tests it moved some heavy elements' by next to nothing, and Bi's in Bi₂Se₃ by over half."], "caution": "Some of these results are doubtful; see the notes after them.", "values": {"sites": {"Hf": {"Vzz_1e21_V_per_m2": 9.36, "asymmetry": 0.0, "isotope": "177Hf", "quadrupole_coupling_size_MHz": 763, "highest_NQR_line_MHz": 163}, "Ti": {"Vzz_1e21_V_per_m2": 1.06, "asymmetry": 0.0, "isotope": "49Ti", "quadrupole_coupling_size_MHz": 6.32, "highest_NQR_line_MHz": 1.35}, "C": {"Vzz_1e21_V_per_m2": 0.14, "asymmetry": 0.0}, "Sb": {"Vzz_1e21_V_per_m2": -21.0, "asymmetry": 0.0, "Vzz_axis": "along c", "isotope": "121Sb", "quadrupole_coupling_size_MHz": 276, "highest_NQR_line_MHz": 82.9}}}, "structure": {"cell": {"a": 3.337, "c": 13.393}, "sites": [["Hf", "2b", "1/3", "2/3", 0], ["Ti", "2b", "1/3", "2/3", 0.3299], ["C", "2a", 0, 0, 0.41], ["Sb", "2b", "1/3", "2/3", 0.6714]], "relaxed_in": "r²SCAN", "starting_structure": "a calculated one from the Open Quantum Materials Database"}, "ground_state": {"method": "r²SCAN", "program": "dft", "energy_above_hull_meV_per_atom": 39, "magnetic_order": "none"}, "notes_on_the_results": {"notes": ["By Löwdin's projections, Sb's p orbital along the axis of Vzz holds 1.35 electrons, and the two across it 1.12 each on average. These counts move charge from anions to cations, so they compare only between sites with like neighbours, and to about 0.03 electron. In our tests such counts followed large changes of a gradient, but not always those of about 10%.", "At Hf, Ti and C, a coarser mesh of k-points may change the gradient by up to a quarter, or by 0.04 × 10²¹ V/m² where it is small."]}, "run_times": {"this_property": ["r²SCAN single point with electric field gradients (8 atoms, 3,456 k-points): 24 s on 16 vCPUs (AMD EPYC).", "r²SCAN single point with electric field gradients (8 atoms, 1,805 k-points): 37 s on 4 vCPUs (AMD EPYC).", "r²SCAN single point (8 atoms, 900 k-points): 34 s on 4 vCPUs (AMD EPYC).", "Together these used 11 vCPU-minutes."]}}